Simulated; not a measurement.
{"formula": "Sc6CuGa5", "space_group": "Cmmm", "property": "electric field gradients and quadrupole couplings", "method": {"name": "r²SCAN", "program": "dft", "known_error": "In our tests on 74 crystals, 83 quadrupole couplings of various elements lay typically 10% from the measured ones, and within 25% four times in five, though small ones can be far off."}, "notes": ["The gradients are for atoms at rest. Vzz is the tensor's principal value of largest size. A coupling is the size of eQVzz/h, for the isotope's tabulated quadrupole moment Q (Stone, IAEA, INDC(NDS)-0833, 2021). A site's number counts its element's sites in the structure's order."], "caution": "Some of these results are doubtful; see the notes after them.", "values": {"sites": {"Sc1": {"Vzz_1e21_V_per_m2": -0.51, "asymmetry": 0.38, "isotope": "45Sc", "quadrupole_coupling_size_MHz": 2.7, "highest_NQR_line_MHz": 0.569}, "Sc2": {"Vzz_1e21_V_per_m2": -0.44, "asymmetry": 0.15, "isotope": "45Sc", "quadrupole_coupling_size_MHz": 2.32, "highest_NQR_line_MHz": 0.497}, "Cu": {"Vzz_1e21_V_per_m2": -0.26, "asymmetry": 0.71, "Vzz_axis": "along a", "isotope": "63Cu", "quadrupole_coupling_size_MHz": 1.4, "highest_NQR_line_MHz": 0.756}, "Ga1": {"Vzz_1e21_V_per_m2": -3.55, "asymmetry": 0.04, "isotope": "69Ga", "quadrupole_coupling_size_MHz": 14.7, "highest_NQR_line_MHz": 7.34}, "Ga2": {"Vzz_1e21_V_per_m2": 2.63, "asymmetry": 0.43, "isotope": "69Ga", "quadrupole_coupling_size_MHz": 10.9, "highest_NQR_line_MHz": 5.6}, "Ga3": {"Vzz_1e21_V_per_m2": -0.48, "asymmetry": 0.26, "isotope": "69Ga", "quadrupole_coupling_size_MHz": 1.99, "highest_NQR_line_MHz": 1.01}}}, "structure": {"cell": {"a": 4.71, "b": 14.143, "c": 6.626}, "sites": [["Sc", "4k", 0, 0, 0.2474], ["Sc", "8n", 0, 0.3347, 0.2465], ["Cu", "2b", 0.5, 0, 0], ["Ga", "2c", 0.5, 0, 0.5], ["Ga", "4i", 0, 0.1622, 0], ["Ga", "4j", 0, 0.1674, 0.5]], "relaxed_in": "r²SCAN", "starting_structure": "a calculated one from the Alexandria database"}, "ground_state": {"method": "r²SCAN", "program": "dft", "energy_above_hull_meV_per_atom": 43, "magnetic_order": "none"}, "notes_on_the_results": {"notes": ["At Cu, a coarser mesh of k-points changes the gradient by 7%.", "By Löwdin's projections, Cu's d orbitals hold 9.71 electrons, and dxy + dx²−y² − (dxz + dyz)/2 − dz² is 0.00, with z along the axis of Vzz. These counts move charge from anions to cations, so they compare only between sites with like neighbours, and to about 0.03 electron. A positive imbalance makes Vzz more positive, but uneven p orbitals, which aren't counted, often outweigh it.", "At Sc1, Sc2, Ga1, Ga2 and Ga3, a coarser mesh of k-points may change the gradient by up to a quarter, or by 0.04 × 10²¹ V/m² where it is small."]}, "run_times": {"this_property": ["r²SCAN single point with electric field gradients, 2 runs (12 atoms): 13 s (432 k-points) and 19 s (900 k-points) on 16 vCPUs (AMD EPYC).", "r²SCAN single point (12 atoms, 432 k-points): 20 s on 16 vCPUs (Intel Xeon).", "Together these used 14 vCPU-minutes."]}}